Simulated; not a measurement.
{"formula": "Tl2PtBrCl5", "space_group": "I4mm", "property": "Bader charges", "method": {"name": "r²SCAN+rVV10, with Bader's analysis of the density", "program": "our DFT code", "known_error": "In our tests on over 100 crystals, our DFT code's and VASP's mean charges of an element differed by 0.01 e in the median, and by about 0.3 e at most, in perchlorates, where our DFT code's match a calculation with all the electrons."}, "notes": ["A Bader charge is not an oxidation state: in a salt it's usually smaller, and in an alloy it also counts how the atoms share the space.", "Our own script averages the atoms' charges, and gives any maximum of the density on a bond between two like atoms of a non-metal or metalloid to those atoms.", "The values leave out spin–orbit coupling.", "The remaining notes are on the crystal's structure and ground state.", "In our tests on compounds of Rh, Ir, Pd, Pt or Au with oxygen or a halogen, the gap in r²SCAN+rVV10 was typically 30 to 50% narrower than HSE06's, which may itself be too wide."], "values": {"mean_charges_e": {"Tl": 0.78, "Pt": 1.0, "Br": -0.31, "Cl": -0.45}, "mean_basin_volumes_Å3": {"Tl": 29.3, "Pt": 14.3, "Br": 29.3, "Cl": 26.4}}, "structure": {"cell": {"a": 6.909, "c": 9.809}, "sites": [["Tl", "4b", 0, 0.5, 0], ["Pt", "2a", 0, 0, 0.2491], ["Br", "2a", 0, 0, 0.4992], ["Cl", "2a", 0, 0, 0.0102], ["Cl", "8c", 0.2382, 0.2382, 0.2498]], "relaxed_in": "r²SCAN+rVV10", "starting_structure": "a calculated one from the Alexandria database"}, "ground_state": {"method": "r²SCAN+rVV10", "program": "our DFT code", "energy_above_hull_meV_per_atom": 3, "magnetic_order": "none"}, "run_times": {"this_property": ["Our DFT code, r²SCAN+rVV10 single point with Bader charges (9 atoms, 200 k-points): 36 s on 4 vCPUs (Intel Xeon)."]}}